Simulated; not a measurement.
{"formula": "Y3RuPt2InSn2", "space_group": "Amm2", "property": "orbital make-up of the electronic states", "method": {"name": "r²SCAN, with Löwdin's projections of the states", "program": "our DFT code", "known_error": "In our tests on 61 crystals, our DFT code and VASP agreed within 0.05 eV on a centre and 1 point on a share nine times in ten, but another choice of orbitals often changes a share by 10 to 60% of itself, and typically moves a centre by 0.1 eV, or by 0.3 for an early metal's d and 0.7 for a metal's p."}, "notes": ["Our DFT code projects the states on free atoms' orbitals, made orthogonal by Löwdin's method, and our own script averages over energy, so counts and shares are approximate.", "A shell's centre is the mean energy of the middle 80% of its filled states, over all its element's atoms, and its marks are the means around their 10% and 90% points. Its count includes its share of the bonds, so a formally empty shell has one too.", "Energies are from the Fermi level, and states are counted down to −12 eV, or −17 for Y 4d, In 5s, In 5p, Sn 5s and Sn 5p. A shell may have gaps between its marks, so its centre is a mean and needn't be a level. Weight in a distant band can pull a mark far out, and the centre too.", "Densities of states are of both spins, and are converged to about 5%, except beside narrow peaks and in dips. Those at the Fermi level are averaged over about 0.1 eV, so beside a steep edge they take in its tail.", "The rest of the states lies in shells that aren't named, such as most elements' outer s, or in no orbital, as between the atoms. Most metals' empty p shells aren't projected on, so their neighbours' counts and shares take in part of that weight.", "The d shell of Y is wide enough to take in part of the neighbours' states, so its weight in the filled states and at the Fermi level can be too high.", "These states are calculated without spin–orbit coupling, which would split In 5p, Pt 5d and Sn 5p."], "structure": {"cell": {"a": 3.802, "b": 13.245, "c": 7.655}, "sites": [["Y", "2a", 0, 0, 0], ["Y", "4d", 0, 0.2013, 0.3926], ["Ru", "2a", 0, 0, 0.6045], ["Pt", "4e", 0.5, 0.1672, 0.0942], ["In", "2b", 0.5, 0, 0.3352], ["Sn", "4e", 0.5, 0.1293, 0.7241]], "relaxed_in": "r²SCAN", "starting_structure": "a calculated one from the Open Quantum Materials Database"}, "values": {"filled_shells": {"Y 4d": {"electrons_per_atom": 2.0, "centre_eV": -2.61, "lower_mark_eV": -6.1, "upper_mark_eV": -0.3}, "Ru 4d": {"electrons_per_atom": 7.6, "centre_eV": -1.78, "lower_mark_eV": -3.7, "upper_mark_eV": -0.4}, "Pt 5d": {"electrons_per_atom": 9.0, "centre_eV": -3.43, "lower_mark_eV": -4.3, "upper_mark_eV": -2.3}, "In 5s": {"electrons_per_atom": 1.1, "centre_eV": -5.91, "lower_mark_eV": -7.4, "upper_mark_eV": -2.2}, "In 5p": {"electrons_per_atom": 2.2, "centre_eV": -2.5, "lower_mark_eV": -5.7, "upper_mark_eV": -0.3}, "Sn 5s": {"electrons_per_atom": 1.3, "centre_eV": -7.83, "lower_mark_eV": -9.2, "upper_mark_eV": -3.3}, "Sn 5p": {"electrons_per_atom": 2.8, "centre_eV": -2.94, "lower_mark_eV": -5.4, "upper_mark_eV": -0.5}}, "states_at_the_fermi_level_per_eV_per_atom": 0.7, "mean_states_per_eV_per_atom_in_ranges_from_the_fermi_level": {"−1.5 to 0 eV": 0.62, "−0.3 to 0 eV": 0.73, "0 to 0.3 eV": 0.57, "0 to 1.5 eV": 0.36}, "shares_at_the_fermi_level_percent": {"Y 4d": 35, "Ru 4d": 21, "Sn 5p": 16, "In 5p": 11, "Pt 5d": 6, "Sn 5s": 1, "the rest": 10}, "states_at_the_fermi_level_per_eV_per_atom_of_its_element": {"Y 4d": 0.73, "Ru 4d": 1.32, "Pt 5d": 0.17, "In 5s": 0.022, "In 5p": 0.73, "Sn 5s": 0.022, "Sn 5p": 0.51}}, "ground_state": {"method": "r²SCAN", "program": "our DFT code", "energy_above_hull_meV_per_atom": 0, "magnetic_order": "none"}, "notes_on_the_results": {"notes": ["Within 1.5 eV of the Fermi level the density of states, per eV and atom and averaged over about 0.1 eV, is highest (0.96) at the lower end of that range. Within 1.5 eV of the Fermi level it is lowest (0.23) at +1.15 eV."]}, "run_times": {"this_property": ["Our DFT code, r²SCAN single point with density of states (9 atoms, 324 k-points, 1,700-point k-mesh for the density of states): 50 s on 16 vCPUs (AMD EPYC)."]}}